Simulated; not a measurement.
{"formula": "Ca6Ir5Al7", "space_group": "P6_3/mcm", "property": "electric field gradients and quadrupole couplings", "method": {"name": "r²SCAN", "program": "dft", "known_error": "These runs use's own PAW data, which differ from the ground state's."}, "notes": ["The gradients are for atoms at rest. Vzz is the tensor's principal value of largest size. A coupling is the size of eQVzz/h, for the isotope's tabulated quadrupole moment Q (Stone, IAEA, INDC(NDS)-0833, 2021). A site's number counts its element's sites in the structure's order.", "Spin–orbit coupling is left out, which can move the gradients at and beside Ir. In our tests it moved some heavy elements' by next to nothing, and Bi's in Bi₂Se₃ by over half."], "caution": "Some of these results are doubtful; see the notes after them.", "structure": {"cell": {"a": 9.485, "c": 8.593}, "sites": [["Ca", "12k", 0.3282, 0, 0.0559], ["Ir", "4d", "1/3", "2/3", 0], ["Ir", "6g", 0.8235, 0, 0.25], ["Al", "2b", 0, 0, 0], ["Al", "12j", 0.1783, 0.6848, 0.25]], "relaxed_in": "r²SCAN", "starting_structure": "a guess, made by putting other elements into another crystal's structure, and relaxing or resizing it with learned potentials"}, "values": {"sites": {"Ca": {"Vzz_1e21_V_per_m2": 1.29, "asymmetry": 0.46, "isotope": "43Ca", "quadrupole_coupling_size_MHz": 1.28, "highest_NQR_line_MHz": 0.267}, "Ir1": {"Vzz_1e21_V_per_m2": -14.4, "asymmetry": 0.0, "Vzz_axis": "along c", "isotope": "191Ir", "quadrupole_coupling_size_MHz": 284, "highest_NQR_line_MHz": 142}, "Ir2": {"Vzz_1e21_V_per_m2": 19.3, "asymmetry": 0.41, "Vzz_axis": "along c", "isotope": "191Ir", "quadrupole_coupling_size_MHz": 381, "highest_NQR_line_MHz": 196}, "Al1": {"Vzz_1e21_V_per_m2": -1.64, "asymmetry": 0.0, "isotope": "27Al", "quadrupole_coupling_size_MHz": 5.82, "highest_NQR_line_MHz": 1.75}, "Al2": {"Vzz_1e21_V_per_m2": 3.32, "asymmetry": 0.17, "isotope": "27Al", "quadrupole_coupling_size_MHz": 11.8, "highest_NQR_line_MHz": 3.51}}}, "ground_state": {"method": "r²SCAN", "program": "dft", "energy_above_hull_meV_per_atom": 13, "magnetic_order": "none"}, "notes_on_the_results": {"notes": ["By Löwdin's projections in the DFT code, Ir1's d orbitals hold 8.18 electrons, and dxy + dx²−y² − (dxz + dyz)/2 − dz² is +0.11, with z along the axis of Vzz; Ir2's d orbitals hold 8.19 electrons, and dxy + dx²−y² − (dxz + dyz)/2 − dz² is −0.14, with z along the axis of Vzz. These counts move charge from anions to cations, so they compare only between sites with like neighbours, and to about 0.03 electron. A positive imbalance makes Vzz more positive, but uneven p orbitals, which aren't counted, often outweigh it.", "The gradient at Ir1 and Ir2 is less sure than the known error says.", "At Ca, Al1 and Al2, a coarser mesh of k-points may change the gradient by up to a quarter, or by 0.04 × 10²¹ V/m² where it is small.", "The remaining notes are on the crystal's structure and ground state.", "Spin–orbit coupling takes the ground state's density of states at the Fermi level from 0.73 to 0.57 per eV per atom. So large a change may come from a sharp peak, and is then unreliable."]}, "run_times": {"this_property": ["r²SCAN single point with electric field gradients (36 atoms, 6×6×6 k-mesh): 2.7 min on 4 vCPUs (Intel Xeon).", "r²SCAN single point with electric field gradients on a coarser k-mesh as a check (36 atoms, 5×5×5 k-mesh): 46 s on 4 vCPUs (Intel Xeon).", "r²SCAN single point (36 atoms, 162 k-points): 71 s on 16 vCPUs (Intel Xeon).", "Together these used 33 vCPU-minutes."]}}